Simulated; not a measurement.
{"formula": "RhIr2", "space_group": "P4/mmm", "property": "Bader charges", "method": {"name": "r²SCAN, with Bader's analysis of the density", "program": "our DFT code", "known_error": "In our tests on over 100 crystals, our DFT code's and VASP's mean charges of an element differed by 0.01 e in the median, and by about 0.3 e at most, in perchlorates, where our DFT code's match a calculation with all the electrons."}, "notes": ["Sites are numbered by element in the order of the structure's list, and are given only where an element's atoms differ by 0.05 e or more.", "A Bader charge is not an oxidation state: in a salt it's usually smaller, and in an alloy it also counts how the atoms share the space.", "Our own script averages the atoms' charges, and gives any maximum of the density on a bond between two like atoms of a non-metal or metalloid to those atoms.", "Electrons between the atoms, as in an electride, count as an atom's unless the density has a maximum there.", "The values leave out spin–orbit coupling."], "caution": "The crystal's structure or ground state is in some doubt; see the notes after the results.", "structure": {"cell": {"a": 2.707, "c": 11.491}, "sites": [["Rh", "2g", 0, 0, 0.3344], ["Ir", "1a", 0, 0, 0], ["Ir", "1d", 0.5, 0.5, 0.5], ["Ir", "2h", 0.5, 0.5, 0.1663]], "relaxed_in": "r²SCAN", "starting_structure": "a calculated one from the Alexandria database"}, "values": {"mean_charges_e": {"Rh": 0.1, "Ir": -0.05}, "charges_of_unlike_sites_e": {"Ir1": 0.03, "Ir2": -0.11, "Ir3": -0.06}, "mean_basin_volumes_Å3": {"Rh": 13.1, "Ir": 14.5}}, "ground_state": {"method": "r²SCAN", "program": "our DFT code", "energy_above_hull_meV_per_atom": 13, "magnetic_order": "none"}, "notes_on_the_results": {"notes": ["The remaining notes are on the crystal's structure and ground state.", "The crystal lies 13 meV per atom above another structure of this formula, one from Alexandria in space group Immm."]}, "run_times": {"this_property": ["Our DFT code, r²SCAN single point with Bader charges (6 atoms, 972 k-points): 13 s on 4 vCPUs (AMD EPYC)."]}}